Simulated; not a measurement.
{"formula": "Cu2HgSiSeS3", "space_group": "Cm", "property": "shifts of the vibrations at Γ with pressure", "method": {"name": "harmonic modes at Γ, from force constants by perturbation theory in r²SCAN, in cells with 2% less and more volume, with the shape and atoms relaxed", "program": "The DFT code, with our own scripts for the modes and their slopes", "known_error": "In our tests on 14 insulators without moments, half of 62 measured slopes, all under 10 cm⁻¹ per GPa, were met within 0.4, and nine in ten within 1.1."}, "notes": ["A Grüneisen parameter is −d ln ν/d ln V, and a slope is that times the frequency over the bulk modulus, both at zero pressure and 0 K.", "Under 50 cm⁻¹ neither a Grüneisen parameter nor a slope counts as a value, since a small error in the forces can change them much.", "In our tests, two codes' Grüneisen parameters differed by up to 0.15 for lines above 170 cm⁻¹, and mostly by up to 0.4 for those from 90 to 150, and none under 90 was compared. For a line near 90 cm⁻¹ that pressure softens fast, they were −5.9 and −4.4.", "Polar modes are taken at their transverse frequencies.", "The cell's angles change too, so the axes' changes needn't add up to the volume's.", "The values leave out spin–orbit coupling.", "The remaining notes are on the crystal's structure and ground state.", "r²SCAN puts Cu's and Ag's filled d levels too high, so such a compound's gap is typically 0.6 to 1.1 eV too narrow, and can close."], "structure": {"cell": {"a": 7.843, "b": 7.825, "c": 6.487, "beta": 126.53}, "sites": [["Cu", "4b", 0, 0.2352, 0], ["Hg", "2a", 0.4923, 0, 0.488], ["Si", "2a", 0.9786, 0, 0.4771], ["Se", "2a", 0.3418, 0, 0.7573], ["S", "2a", 0.8973, 0, 0.7409], ["S", "4b", 0.3579, 0.2832, 0.2236]], "relaxed_in": "r²SCAN", "starting_structure": "a calculated one from the Open Quantum Materials Database"}, "values": {"highest_mode_slope_cm-1_per_GPa": 8.3, "highest_mode_gruneisen_parameter": 1.28, "least_gruneisen_parameter_of_modes_from_50_cm-1": 0.9, "modes": [{"frequency_cm-1": 39, "symmetry": "A″", "allowed_in": "Raman and infrared", "gruneisen_parameter": null, "slope_cm-1_per_GPa": null, "kinetic_energy_and_motion": "Hg 51%, Cu 29%"}, {"frequency_cm-1": 45, "symmetry": "A′", "allowed_in": "Raman and infrared", "gruneisen_parameter": null, "slope_cm-1_per_GPa": null, "kinetic_energy_and_motion": "Hg 43%, Cu 37%"}, {"frequency_cm-1": 54, "symmetry": "A′", "allowed_in": "Raman and infrared", "gruneisen_parameter": 1.0, "slope_cm-1_per_GPa": 0.7, "kinetic_energy_and_motion": "Hg 56%, Cu 17%"}, {"frequency_cm-1": 76, "symmetry": "A″", "allowed_in": "Raman and infrared", "gruneisen_parameter": 0.9, "slope_cm-1_per_GPa": 0.9, "kinetic_energy_and_motion": "Cu 90%"}, {"frequency_cm-1": 109, "symmetry": "A′", "allowed_in": "Raman and infrared", "gruneisen_parameter": 1.5, "slope_cm-1_per_GPa": 2.1, "kinetic_energy_and_motion": "Cu 82%"}, {"frequency_cm-1": 113, "symmetry": "A″", "allowed_in": "Raman and infrared", "gruneisen_parameter": 1.9, "slope_cm-1_per_GPa": 2.7, "kinetic_energy_and_motion": "Cu 84%"}, {"frequency_cm-1": 139, "symmetry": "A′", "allowed_in": "Raman and infrared", "gruneisen_parameter": 2.6, "slope_cm-1_per_GPa": 4.8, "kinetic_energy_and_motion": "Cu 56%, Se 30%"}, {"frequency_cm-1": 151, "symmetry": "A″", "allowed_in": "Raman and infrared", "gruneisen_parameter": 2.8, "slope_cm-1_per_GPa": 5.5, "kinetic_energy_and_motion": "Cu 43%, S 26%, Se 16%"}, {"frequency_cm-1": 154, "symmetry": "A′", "allowed_in": "Raman and infrared", "gruneisen_parameter": 1.9, "slope_cm-1_per_GPa": 3.9, "kinetic_energy_and_motion": "Se 39%, Cu 27%"}, {"frequency_cm-1": 193, "symmetry": "A″", "allowed_in": "Raman and infrared", "gruneisen_parameter": 1.9, "slope_cm-1_per_GPa": 4.8, "kinetic_energy_and_motion": "Se 53%, S 26%"}, {"frequency_cm-1": 203, "symmetry": "A′", "allowed_in": "Raman and infrared", "gruneisen_parameter": 1.68, "slope_cm-1_per_GPa": 4.5, "kinetic_energy_and_motion": "Se 43%, S 28%, Cu 16%"}, {"frequency_cm-1": 251, "symmetry": "A″", "allowed_in": "Raman and infrared", "gruneisen_parameter": 1.7, "slope_cm-1_per_GPa": 5.6, "kinetic_energy_and_motion": "S 84%"}, {"frequency_cm-1": 259, "symmetry": "A′", "allowed_in": "Raman and infrared", "gruneisen_parameter": 1.76, "slope_cm-1_per_GPa": 6.0, "kinetic_energy_and_motion": "S 71%, Se 19%; stretches Cu–S"}, {"frequency_cm-1": 271, "symmetry": "A″", "allowed_in": "Raman and infrared", "gruneisen_parameter": 1.7, "slope_cm-1_per_GPa": 6.1, "kinetic_energy_and_motion": "S 91%; stretches Cu–S"}, {"frequency_cm-1": 272, "symmetry": "A′", "allowed_in": "Raman and infrared", "gruneisen_parameter": 1.55, "slope_cm-1_per_GPa": 5.5, "kinetic_energy_and_motion": "S 93%"}, {"frequency_cm-1": 281, "symmetry": "A′", "allowed_in": "Raman and infrared", "gruneisen_parameter": 1.32, "slope_cm-1_per_GPa": 4.9, "kinetic_energy_and_motion": "S 86%"}, {"frequency_cm-1": 292, "symmetry": "A″", "allowed_in": "Raman and infrared", "gruneisen_parameter": 1.79, "slope_cm-1_per_GPa": 6.8, "kinetic_energy_and_motion": "S 91%; stretches Cu–S"}, {"frequency_cm-1": 333, "symmetry": "A′", "allowed_in": "Raman and infrared", "gruneisen_parameter": 1.06, "slope_cm-1_per_GPa": 4.7, "kinetic_energy_and_motion": "S 64%, Si 23%"}, {"frequency_cm-1": 427, "symmetry": "A′", "allowed_in": "Raman and infrared", "gruneisen_parameter": 1.26, "slope_cm-1_per_GPa": 7.0, "kinetic_energy_and_motion": "Si 59%, S 37%; stretches Si–S"}, {"frequency_cm-1": 467, "symmetry": "A″", "allowed_in": "Raman and infrared", "gruneisen_parameter": 1.15, "slope_cm-1_per_GPa": 7.0, "kinetic_energy_and_motion": "Si 60%, S 40%; stretches Si–S"}, {"frequency_cm-1": 492, "symmetry": "A′", "allowed_in": "Raman and infrared", "gruneisen_parameter": 1.28, "slope_cm-1_per_GPa": 8.3, "kinetic_energy_and_motion": "Si 63%, S 36%; stretches Si–S"}], "bulk_modulus_GPa": 76, "percent_change_of_axes_for_1_percent_of_volume": {"a": 0.28, "b": 0.33, "c": 0.34}}, "ground_state": {"method": "r²SCAN", "program": "dft", "energy_above_hull_meV_per_atom": 30, "magnetic_order": "none"}, "notes_on_the_results": {"notes": ["A separate calculation of its harmonic spectrum, by frozen waves, found no imaginary mode at its own wavevectors."]}, "run_times": {"this_property": ["r²SCAN relaxation in a fixed cell, 7 runs (8 atoms, 245 k-points): from 11 s (1 step) to 23 s (6 steps) on 16 vCPUs (AMD EPYC), summing to 2.2 min.", "r²SCAN DFPT Γ-point phonons with their ground state, 4 runs (8 atoms): from 26 s (245 k-points) to 4.0 min (972 k-points) on 16 vCPUs, summing to 8.4 min.", "Together these used 2.8 vCPU-hours."]}}